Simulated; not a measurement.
{"formula": "SrCoCmSbO6", "space_group": "Cm", "property": "magnetic ordering temperature, exchange couplings and magnons", "method": {"name": "r²SCAN+U (U = 2.3 eV on Co) fit to collinear orders' energies, with a classical Monte Carlo", "program": "The DFT code and UppASD 6.0.2", "known_error": "On oxides and fluorides with a U it was mostly too low, and came within a quarter of the measured ordering temperature for 7 of 9 in our first test but only 1 of 11 in a second, where it gave 0.1 to 2 times the measured one, and it was far too high for a ferromagnetic iodide."}, "notes": ["These values belong to the calculated collinear order, which may well not be the real one, and another order would have others.", "The couplings are from the energies of collinear orders, with the relaxed crystal held. 24 runs were made, in cells of up to 40 atoms. The k-meshes have 16 to 36 points.", "The Curie–Weiss temperature is much rougher than an ordering temperature, and can have the wrong sign where couplings compete.", "With a U the couplings and magnons may still be too strong. Classical spins order too low, which can hide that in the temperature.", "The remaining notes are on the crystal's structure and ground state.", "Nearly all the compounds of Cm from which the hull is built are copies of like elements' compounds, so a missing competing phase is likelier than usual.", "In our tests on oxides, the gap in r²SCAN with a U missed measured ones by 0.5 eV on average, and was about as often too wide as too narrow.", "r²SCAN+U can choose the wrong magnetic order, or give one to a crystal that really has none.", "With a U, an order of the d orbitals can distort a crystal far more than it really does."], "caution": "Some of these results are doubtful; see the notes after them.", "structure": {"cell": {"a": 9.778, "b": 5.597, "c": 5.653, "beta": 125.21}, "sites": [["Sr", "2a", 0, 0, 0], ["Co", "2a", 0.2495, 0, 0.741], ["Cm", "2a", 0.5011, 0, 0.4716], ["Sb", "2a", 0.7507, 0, 0.2431], ["O", "2a", 0.5121, 0, 0.8996], ["O", "2a", 0.9905, 0, 0.5613], ["O", "4b", 0.1961, 0.2644, 0.4408], ["O", "4b", 0.3015, 0.2429, 0.0641]], "relaxed_in": "r²SCAN+U (U = 2.3 eV on Co)", "starting_structure": "a guess, made by putting other elements into another crystal's structure, with its cell estimated from like compounds, by learned potentials and a fit to DFT's volumes"}, "values": {"neel_temperature_K": null}, "ground_state": {"method": "r²SCAN+U", "program": "dft", "energy_above_hull_meV_per_atom": 8, "magnetic_order": "antiferromagnetic"}, "notes_on_the_results": {"notes": ["Because of the f moments of Cm, none of the figures below is given as a value.", "They are fitted to E = −Σ J e·e over pairs of unit vectors, so a positive J favours parallel spins. There are 16 couplings, out to 5.7 Å, which take in those of longer bonds. Of the couplings, 5 are too small to tell from none, and taken as none. The fit misses the energies by 0.27 meV per spin, where those energies span 7.1 meV per spin. So large a misfit could hide weak couplings that matter, so the results are rough. The spins are Co 3.0 and Cm 7.0 μB, by the orders' net moments. Spin–orbit coupling is left out, and the functional describes the f moments of Cm badly, so what follows may be far from the truth.", "The chief couplings in meV, each with the first atom's number of such neighbours and how their spins lie: Co–Cm −0.61 (1 at 3.38 Å, parallel), −0.81 (1 at 3.43 Å, opposed), −0.71 (1 at 3.43 Å, parallel), −1.76 (1 at 3.56 Å, opposed); Co–Co −1.65 (2 at 5.60 Å, opposed), −1.52 (2 at 5.64 Å, parallel), −1.27 (2 at 5.64 Å, opposed), −1.00 (2 at 5.64 Å, opposed), −0.37 (2 at 5.64 Å, opposed); Cm–Cm +0.62 (2 at 5.64 Å, parallel), −0.58 (2 at 5.64 Å, parallel).", "All of one atom's couplings add up to: Co +6.77, Cm +1.32 meV. In such a sum each counts as positive where it favours this order. In the model, parallel spins lie 6.9 meV per spin above this order, with the structure held.", "Cooled in UppASD, the model ends in a spiral or canted state, 0.57 meV per spin below this order. That gain is 22.0% of the cooled state's energy. In that state the Co–Co pairs at 5.64 Å that are parallel in this order have a mean cosine of −0.41, and the Co–Co pairs at 5.64 Å that are opposed in this order have a mean cosine of −0.28.", "In a classical Monte Carlo (UppASD) the cooled state orders at 14 K, against 27 K in mean field. That state isn't the collinear order that was calculated. The Curie–Weiss temperature is −18 K for these classical spins.", "The fit has strong couplings of opposite signs at about 5.6 Å. They may stand in for a longer bond that it lacks, in which case its ordering temperature and magnons may be far off.", "With the same couplings, quantum spins that all had one S would have mean-field and Curie–Weiss temperatures (S + 1)/S times as large as these classical ones. But the model's moments differ in size, and if the real spins do too, no such factor holds.", "The remaining notes are on the crystal's structure and ground state.", "The crystal's relaxation began in space group F-43m with 10 atoms in the primitive cell, and didn't keep that symmetry."]}, "run_times": {"this_property": ["r²SCAN+U single point, 24 runs (spin-polarised): from 35 s (20 atoms, 36 k-points) to 4.0 min (40 atoms, 16 k-points) on 16 vCPUs, summing to 29 min.", "UppASD, classical Heisenberg Monte Carlo temperature scan with the model's ground state (4 spins and 22 couplings per cell, supercells of some thousands of spins): 40 s on 16 vCPUs (Intel Xeon).", "Together these used 7.9 vCPU-hours."]}}